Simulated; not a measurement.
{"formula": "ZnInPS", "space_group": "R3m", "property": "point defect", "of": {"defect": "Al on Zn's site"}, "method": {"name": "HSE06 supercell at one k-point, with the atoms held where r²SCAN left them after a search in PBEsol, and corrected for its size", "program": "VASP 6.6.1, with our DFT code for the band gap and the permittivities, and pydefect 0.10.1 for the correction"}, "notes": ["Charges from +1 to −1 were calculated, in a supercell of 48 atoms whose images lie 10.6 Å apart. There, at one mean-value k-point, away from Γ, VASP relaxed eleven defect structures with PBEsol, and then, with r²SCAN, the best at each charge that the defect held. A relaxation stops, often at its first step in the second functional, once it is predicted to gain under 4 meV more in the first or 8 meV in the second, and that gain is counted. One that runs out of steps may have up to 50 meV left. The size correction (after Kumagai and Oba) uses a static permittivity of 10.3 to 11.5 by axis.", "Only the nearest neighbours are listed, so longer bonds may be left out.", "A shallow level's depth isn't the hybrid's own, since the model takes its mass and permittivity from the study in r²SCAN.", "The remaining notes are on the crystal's structure and ground state.", "The gap in r²SCAN is typically 20 to 30% too narrow, by our tests."], "caution": "Some of these results are doubtful; see the notes after them.", "values": {"host_band_gap_eV": 1.69, "stable_charges": [1, 0], "transition_levels": [{"charges": "+1/0", "above_valence_band_eV": 1.68, "below_conduction_band_eV": 0.02, "kind": "shallow donor"}]}, "structure": {"cell": {"a": 4.033, "c": 19.538}, "sites": [["Zn", "3a", 0, 0, 0], ["In", "3a", 0, 0, 0.4977], ["P", "3a", 0, 0, 0.1196], ["S", "3a", 0, 0, 0.6279]], "relaxed_in": "r²SCAN", "starting_structure": "a calculated one from the Alexandria database"}, "ground_state": {"method": "r²SCAN", "program": "our DFT code", "energy_above_hull_meV_per_atom": 67, "magnetic_order": "none"}, "notes_on_the_results": {"notes": ["VASP then ran HSE06 on two of the defect's structures and on the perfect cell, with the atoms held. Those are the states that were stable in r²SCAN or might become so, and the hybrid hasn't tested any other charge. The valence-band top is the perfect cell's highest level, moved by r²SCAN's step from its k-point to the true top, and the gap of 1.7 eV is HSE06's by our DFT code.", "As the Fermi level rises through the gap, the defect's charge goes from +1 to 0. (+1/0) is shallow: no deeper state of its electron was found, and a hydrogen-like model with a calculated band mass of 0.17 free-electron masses binds it by roughly 0.018 eV. No negative state was found to be stable in the gap.", "Counting from the valence-band top, the study from r²SCAN's energies, in the same gap, has (+1/0) shallow, about 0.018 eV from the conduction-band bottom by a hydrogen-like model.", "At a charge of +1, it has 1 P at 2.34 Å and 3 S at 2.35 Å, where Zn had 1 P at 2.34 Å and 3 S at 2.45 Å.", "In HSE06 some of the charge is in a band at a charge of 0, so that state is left out.", "At a charge of −1 the extra electrons spread widely from each of the search's usual starting structures that settled in PBEsol, whose conduction band lies too low. So four distorted starting structures were relaxed again at a k-point where that band lies 0.49 eV higher. The lowest structure that kept those electrons localised was relaxed in r²SCAN at the usual k-point, and kept them there too.", "These further numbers aren't settled. A state at a charge of 0 isn't counted, since some of the charge is in a band. If it is counted, then by HSE06's own states, at +1 and 0, (+1/0) lies 0.52 eV inside the conduction band. The energy of so spread an electron depends on the cell. At its one k-point, the perfect crystal's lowest empty level lies 0.88 eV above the conduction-band bottom, and the electron gains up to 0.12 eV by exchange with itself."], "on_the_method": {"known_error": "Twenty donors' levels were 0.13 eV from measured ones on average, but the eight deeper than 0.1 eV were 0.3 off and the worst 1.2."}}, "run_times": {"this_property": ["Our DFT code, r²SCAN single point (4 atoms, 108 k-points): 3 s on 4 vCPUs (AMD EPYC).", "Our DFT code, HSE06 single point (4 atoms, 196 k-points): 11 s on 16 vCPUs (AMD EPYC).", "Our DFT code, r²SCAN single point with band energies (4 atoms, 196 k-points, bands at 4 k-points): 3 s on 4 vCPUs (AMD EPYC).", "Our DFT code, r²SCAN DFPT Γ-point phonons, permittivity and Born charges with their ground state (4 atoms, 256 k-points, 864-point k-mesh for the density and further k-points of its own for the field's response): 21 s on 16 vCPUs (AMD EPYC).", "pydefect, finite-size charge corrections, 12 runs: 1 to 3 s each on 4 vCPUs (AMD EPYC), summing to 28 s.", "Its runs, timed or not, include those on the perfect crystal, and the semilocal search for the defect's structures."]}}